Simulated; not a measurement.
{"material": "amorphous SiO₂/largely crystalline HfO₂ with an oxide layer of 75% Gd and 25% B", "family": "dipole layers between amorphous silica and largely crystalline hafnia", "design": {"dopant": "B", "codopant": "Gd", "share": 75}, "added_cations_1e14_per_cm2": {"B": 1.81, "Gd": 5.44}, "method": "Learned potentials made this structure. NEP89 quenched the two films, and PET-MAD relaxed them, and then, with every mass set to 25 u, melted the middle of the stack at 5000 K, held it at 3200 K for 4.5 ps, cooled it to 1400 K in 9 ps and then to 100 K, and relaxed it. r²SCAN in VASP at 420 eV (PAW, Γ point, dipole correction) then relaxed it for up to 12 steps, towards 0.12 eV/Å. Atoms tagged 0 stayed where the potentials put them, and those tagged 2 moved as one body. A threshold shift is the vacuum step of a blank, which is the same stack with a layer of HfO₂, less this stack's. The learned potential is poor for open 4f shells, so it melted Y in place of Gd, and only the DFT relaxation tells the two apart. There Gd is trivalent, with its 4f electrons held in the core, so their levels are left out of the gap. Our DFT code has no PAW file of Eu, Gd or Yb with 4f in the core, so VASP calculated these cells. The undoped ones are our DFT code's.", "check_against_measurements": "This method missed its check: for six elements, differences between mean shifts were 0.32 V off, where 0.25 was allowed and predicting no change gives 0.44. That supports a large change's direction, and not its size. The other quantities are unchecked. No measured shift was compared for B. Measured with Gd alone, in other stacks: about −0.35 V from a cap of unknown dose, though +0.11 V without the gate's silicon overlayer (Caraveo-Frescas et al., Applied Physics Letters, 2012).", "limits": "There is no silicon channel, gate metal or fixed charge, and the layer was put at the interface by hand. The potentials have no explicit long-range electrostatics. PET-MAD's energies favour large dipoles more than r²SCAN's do, so it probably exaggerates differences between layers. The slab's free faces can set its gap. The melt's height is fixed by an assumed volume for each oxide, which the added thickness mostly repeats.", "note": "This is one small glass. Its step scatters from glass to glass by 0.6 to 1.2 V, depending on the layer, so only the mean of many is a prediction. A state's shares are of its weight inside VASP's PAW spheres, and another division would give other shares.", "zero_of_the_shifts": "The blank only adds HfO₂ to HfO₂, which should shift nothing, yet its vacuum step lies 0.26 ± 0.05 V from that of the stack with no layer, for an unknown cause. So the zero of these shifts is unsure by about that much, and those from the blank were mostly more negative than the measured ones.", "threshold_shift_of_all_cells_V": {"mean": -0.361, "standard_error": 0.087, "cells": 128, "mean_from_the_stack_with_no_layer": -0.096}, "r2SCAN": {"vacuum_step_hafnia_less_silica_eV": -1.896, "slab_gap_eV": 3.351, "highest_filled_state_shares": {"O": 0.93, "Si": 0.0, "Hf": 0.06, "Gd": 0.01, "B": 0.0}, "lowest_empty_state_shares": {"O": 0.14, "Si": 0.0, "Hf": 0.86, "Gd": 0.0, "B": 0.0}, "threshold_shift_V": 0.805, "largest_force_left_eV_per_angstrom": 0.356, "dopants": {"B": {"effective_coordination_number": 2.94, "oxygen_bond_angstrom": 1.383, "share_of_its_oxygens_on_Si": 0.17, "share_of_its_oxygens_on_Hf": 0.5}, "Gd": {"effective_coordination_number": 5.55, "oxygen_bond_angstrom": 2.289, "share_of_its_oxygens_on_Si": 0.36, "share_of_its_oxygens_on_Hf": 0.64}}, "Si_O_Si_bridges": 44, "oxygens_on_one_Si": 8, "O_O_bonds": 0}, "structure_from_the_learned_potentials": {"cell_angstrom": [10.5, 10.5, 29.0], "elements": "O O O Si O O Si Si O O O O O O Si O O Si Si O O O Si O O Si Si Si Si O O O Si Si O O O O O O O O O Si O Si O O O O O O Si Si Si O Si O Si O Si O O Si O Si Si O O O O O O O Hf Hf O O O Hf O O O Hf O Hf Hf O O O O Hf O Hf O O Hf O Hf O Hf O O Hf O Hf O O O O O O Hf O O O O Hf Hf Hf O O O O O Hf O Hf O O O Hf Hf Hf O O Hf O Hf O O O O O Gd Gd O B Gd Gd O Gd O O O O Gd B O O O O O O", "tags": "01010100010011000111100111110000001010000111001100110011100000001111001121211112211112222111111121111222212212222111221122211112121121122122112111111111111111111111", "positions_angstrom": [[1.491, 1.993, 8.695], [2.553, 3.986, 10.331], [9.067, 2.102, 5.189], [5.203, 8.767, 11.515], [9.126, 8.83, 7.347], [0.657, 4.324, 12.105], [10.117, 4.784, 8.071], [3.852, 3.66, 6.358], [1.049, 8.034, 7.414], [5.248, 8.288, 9.983], [8.272, 7.332, 5.346], [5.706, 0.946, 7.916], [7.521, 2.384, 9.264], [0.248, 10.117, 8.938], [5.2, 6.271, 6.973], [8.322, 10.027, 5.152], [3.523, 3.583, 7.918], [0.655, 0.987, 9.68], [2.198, 4.443, 11.859], [0.672, 2.87, 14.58], [9.046, 8.826, 11.43], [2.605, 4.09, 5.446], [10.39, 8.672, 8.349], [1.646, 0.534, 10.887], [8.538, 6.234, 11.423], [8.812, 3.018, 10.053], [7.952, 9.987, 11.538], [7.789, 4.956, 12.148], [1.323, 4.971, 5.82], [8.034, 4.657, 5.543], [4.728, 7.453, 5.967], [4.507, 6.543, 8.42], [7.152, 0.854, 8.667], [3.943, 8.838, 6.263], [2.668, 7.846, 10.194], [4.949, 4.838, 6.268], [9.718, 4.352, 9.569], [9.481, 3.463, 7.367], [6.614, 1.457, 5.47], [8.233, 0.871, 7.448], [0.058, 4.29, 5.081], [7.509, 10.438, 9.982], [3.248, 1.324, 12.788], [3.917, 7.891, 9.114], [1.112, 4.947, 7.448], [1.286, 8.006, 5.801], [9.861, 1.77, 10.238], [3.758, 1.776, 10.035], [4.82, 10.1, 5.836], [6.773, 6.34, 7.234], [8.203, 3.559, 11.434], [9.982, 7.558, 9.438], [9.26, 3.594, 5.75], [5.319, 1.043, 6.326], [2.829, 2.86, 9.198], [2.04, 8.534, 12.921], [3.198, 0.851, 11.256], [9.29, 6.03, 7.431], [9.034, 8.709, 5.722], [0.013, 8.662, 5.073], [8.076, 6.075, 6.35], [2.578, 8.879, 5.412], [1.52, 6.485, 5.324], [8.101, 0.973, 5.825], [6.556, 9.412, 12.102], [2.048, 7.474, 11.707], [9.58, 7.37, 10.991], [0.481, 7.044, 11.7], [3.565, 8.89, 7.842], [4.25, 2.17, 5.93], [4.122, 10.016, 11.437], [8.501, 0.41, 12.776], [6.885, 5.46, 23.221], [6.969, 3.971, 19.927], [4.173, 5.697, 23.321], [2.652, 2.286, 18.304], [5.689, 3.852, 14.852], [8.386, 1.68, 18.113], [8.158, 1.264, 15.0], [4.29, 1.795, 23.36], [8.197, 0.346, 23.363], [3.49, 0.561, 18.723], [0.994, 10.208, 19.873], [9.85, 0.972, 19.394], [6.17, 0.544, 19.786], [6.955, 7.388, 22.534], [1.391, 3.653, 21.751], [5.252, 7.41, 23.754], [10.471, 3.578, 23.34], [0.722, 1.921, 18.32], [0.795, 8.152, 17.382], [2.391, 2.151, 14.508], [5.54, 9.611, 17.188], [1.634, 8.441, 19.119], [8.42, 1.345, 20.947], [2.624, 6.918, 20.4], [9.548, 9.168, 23.156], [8.971, 6.509, 18.19], [3.344, 5.385, 19.419], [3.1, 2.872, 16.37], [6.542, 2.394, 18.732], [8.014, 8.146, 23.927], [8.3, 6.27, 21.39], [9.163, 5.197, 22.914], [5.68, 2.044, 21.927], [4.746, 4.158, 16.524], [2.704, 2.204, 22.278], [4.883, 5.484, 21.506], [9.035, 9.647, 18.684], [2.319, 5.11, 22.758], [2.968, 0.086, 23.52], [8.472, 9.101, 21.445], [6.375, 3.966, 21.772], [4.832, 5.798, 18.119], [3.41, 9.686, 21.085], [2.433, 3.642, 19.95], [10.246, 6.857, 23.4], [4.163, 9.024, 22.99], [4.502, 7.547, 16.716], [4.702, 9.704, 19.438], [4.62, 3.745, 23.835], [5.481, 0.105, 23.48], [8.008, 3.384, 22.819], [6.767, 4.052, 17.287], [0.211, 7.458, 20.094], [8.774, 7.886, 19.775], [9.61, 4.591, 16.244], [9.374, 1.889, 22.697], [4.077, 5.827, 15.646], [0.195, 0.44, 23.308], [1.93, 5.509, 18.035], [6.993, 6.025, 18.062], [6.817, 0.204, 21.854], [0.184, 6.017, 17.107], [6.809, 7.536, 19.373], [2.866, 7.438, 23.216], [1.677, 0.308, 21.787], [6.49, 7.073, 16.523], [1.283, 6.915, 22.009], [5.788, 8.859, 21.587], [0.358, 1.889, 21.147], [0.118, 5.172, 21.387], [0.825, 8.884, 22.123], [3.636, 8.243, 18.462], [0.973, 8.785, 15.103], [3.718, 9.741, 13.83], [4.579, 3.199, 18.526], [8.687, 0.291, 14.164], [7.952, 10.384, 16.835], [7.818, 3.424, 15.386], [0.6, 6.594, 15.248], [4.63, 5.537, 13.442], [6.098, 1.361, 16.975], [4.696, 7.835, 12.718], [8.362, 4.758, 13.679], [3.06, 3.876, 13.149], [0.014, 4.832, 14.061], [5.306, 0.33, 16.478], [3.26, 8.399, 15.5], [1.923, 0.249, 14.849], [6.228, 5.216, 12.159], [4.69, 0.462, 15.326], [2.782, 6.022, 12.021], [9.271, 9.741, 14.868]]}, "structure_after_r2SCAN": {"cell_angstrom": [10.5, 10.5, 29.0], "elements": "O O O Si O O Si Si O O O O O O Si O O Si Si O O O Si O O Si Si Si Si O O O Si Si O O O O O O O O O Si O Si O O O O O O Si Si Si O Si O Si O Si O O Si O Si Si O O O O O O O Hf Hf O O O Hf O O O Hf O Hf Hf O O O O Hf O Hf O O Hf O Hf O Hf O O Hf O Hf O O O O O O Hf O O O O Hf Hf Hf O O O O O Hf O Hf O O O Hf Hf Hf O O Hf O Hf O O O O O Gd Gd O B Gd Gd O Gd O O O O Gd B O O O O O O", "tags": "01010100010011000111100111110000001010000111001100110011100000001111001121211112211112222111111121111222212212222111221122211112121121122122112111111111111111111111", "positions_angstrom": [[1.491, 1.993, 8.695], [2.519, 4.015, 10.288], [9.067, 2.102, 5.189], [5.186, 8.838, 11.502], [9.126, 8.83, 7.347], [0.583, 4.37, 12.008], [10.117, 4.784, 8.071], [3.852, 3.66, 6.358], [1.049, 8.034, 7.414], [5.207, 8.3, 9.994], [8.272, 7.332, 5.346], [5.706, 0.946, 7.916], [7.534, 2.364, 9.296], [0.232, 10.124, 8.936], [5.2, 6.271, 6.973], [8.322, 10.027, 5.152], [3.523, 3.583, 7.918], [0.654, 0.99, 9.673], [2.119, 4.524, 11.777], [0.661, 3.167, 14.57], [9.084, 8.915, 11.455], [2.605, 4.09, 5.446], [10.39, 8.672, 8.349], [1.694, 0.538, 10.832], [8.483, 6.313, 11.367], [8.823, 3.026, 10.069], [7.922, 10.021, 11.485], [7.715, 5.03, 12.058], [1.323, 4.971, 5.82], [8.034, 4.657, 5.543], [4.728, 7.453, 5.967], [4.507, 6.543, 8.42], [7.152, 0.854, 8.667], [3.943, 8.838, 6.263], [2.612, 7.908, 10.13], [4.949, 4.838, 6.268], [9.728, 4.35, 9.567], [9.481, 3.463, 7.367], [6.614, 1.457, 5.47], [8.233, 0.871, 7.448], [0.058, 4.29, 5.081], [7.476, 10.389, 9.934], [3.234, 1.522, 12.659], [3.901, 7.894, 9.1], [1.112, 4.947, 7.448], [1.286, 8.006, 5.801], [9.871, 1.774, 10.259], [3.795, 1.834, 9.951], [4.82, 10.1, 5.836], [6.773, 6.34, 7.234], [8.189, 3.617, 11.419], [9.973, 7.581, 9.449], [9.26, 3.594, 5.75], [5.319, 1.043, 6.326], [2.812, 2.884, 9.168], [1.976, 8.697, 12.78], [3.23, 0.944, 11.173], [9.29, 6.03, 7.431], [9.034, 8.709, 5.722], [0.013, 8.662, 5.073], [8.076, 6.075, 6.35], [2.578, 8.879, 5.412], [1.52, 6.485, 5.324], [8.101, 0.973, 5.825], [6.581, 9.365, 12.088], [1.987, 7.571, 11.64], [9.545, 7.434, 10.99], [0.428, 7.089, 11.728], [3.565, 8.89, 7.842], [4.25, 2.17, 5.93], [4.197, 10.149, 11.393], [8.355, 0.604, 12.628], [6.564, 6.106, 22.908], [6.749, 4.583, 19.677], [3.852, 6.343, 23.008], [2.398, 2.91, 18.114], [5.533, 4.165, 14.758], [8.088, 2.221, 17.763], [7.81, 1.521, 14.796], [3.969, 2.44, 23.047], [7.876, 0.991, 23.05], [3.176, 1.143, 18.474], [0.694, 10.838, 19.573], [9.573, 1.599, 19.076], [5.879, 1.124, 19.505], [6.634, 8.033, 22.221], [1.07, 4.299, 21.438], [4.931, 8.056, 23.44], [10.15, 4.223, 23.027], [0.463, 2.575, 18.098], [0.541, 8.65, 17.167], [2.368, 2.386, 14.4], [5.226, 10.241, 16.946], [1.384, 9.052, 18.855], [8.092, 2.004, 20.611], [2.318, 7.512, 20.127], [9.227, 9.813, 22.843], [8.744, 7.093, 17.955], [3.154, 5.984, 19.226], [2.926, 3.357, 16.232], [6.33, 2.958, 18.548], [7.693, 8.791, 23.614], [7.98, 6.916, 21.076], [8.843, 5.843, 22.601], [5.36, 2.69, 21.614], [4.579, 4.594, 16.385], [2.383, 2.85, 21.965], [4.563, 6.13, 21.193], [8.781, 10.238, 18.439], [1.998, 5.756, 22.444], [2.647, 0.732, 23.207], [8.152, 9.747, 21.132], [6.054, 4.612, 21.459], [4.664, 6.355, 17.942], [3.08, 10.304, 20.792], [2.156, 4.291, 19.715], [9.926, 7.503, 23.087], [3.842, 9.67, 22.677], [4.28, 7.973, 16.56], [4.4, 10.29, 19.174], [4.3, 4.39, 23.522], [5.16, 0.751, 23.167], [7.688, 4.03, 22.506], [6.568, 4.614, 17.134], [-0.049, 8.095, 19.823], [8.517, 8.49, 19.51], [9.456, 4.986, 16.192], [9.054, 2.535, 22.384], [3.99, 6.252, 15.47], [-0.125, 1.085, 22.994], [1.81, 6.047, 17.774], [6.795, 6.595, 17.829], [6.496, 0.85, 21.541], [-0.008, 6.474, 16.952], [6.572, 8.162, 19.073], [2.546, 8.083, 22.903], [1.356, 0.954, 21.474], [6.293, 7.716, 16.327], [0.962, 7.56, 21.696], [5.467, 9.504, 21.274], [0.033, 2.533, 20.846], [-0.213, 5.804, 21.078], [0.504, 9.529, 21.81], [3.404, 8.789, 18.263], [0.674, 9.13, 14.856], [3.586, 9.965, 13.736], [4.345, 3.786, 18.428], [8.426, 0.556, 14.022], [7.546, 10.694, 16.645], [7.691, 3.68, 15.377], [0.434, 6.921, 15.108], [4.578, 5.723, 13.296], [5.718, 2.028, 16.773], [4.608, 7.959, 12.706], [8.247, 4.918, 13.611], [2.994, 4.011, 13.079], [-0.066, 5.076, 13.957], [4.912, 0.996, 16.304], [2.975, 8.789, 15.435], [1.672, 0.524, 14.512], [6.158, 5.28, 11.974], [4.151, 1.124, 15.226], [2.703, 6.107, 11.916], [8.978, 10.032, 14.782]]}, "run_times": ["melt and quench of 2 cells with the learned potential PET-MAD, 64 runs (164 atoms): 2,567 to 9,556 s each on 4 vCPUs (AMD EPYC, Intel Xeon).", "r²SCAN relaxation in VASP, 128 runs (164 atoms): 756 to 5,720 s each on 16 vCPUs (AMD EPYC, Intel Xeon).", "HSE06 single point in VASP, 4 runs (164 atoms): 1,456 to 2,248 s each on 16 vCPUs (AMD EPYC, Intel Xeon)."]}